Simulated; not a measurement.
{"formula": "RbHgPaCl6", "space_group": "P-31c", "property": "Bader charges", "method": {"name": "r²SCAN+rVV10, with Bader's analysis of the density", "program": "our DFT code", "known_error": "In our tests on over 100 crystals, our DFT code's and VASP's mean charges of an element differed by 0.01 e in the median, and by about 0.3 e at most, in perchlorates, where our DFT code's match a calculation with all the electrons."}, "notes": ["A Bader charge is not an oxidation state: in a salt it's usually smaller, and in an alloy it also counts how the atoms share the space.", "Our own script averages the atoms' charges, and gives any maximum of the density on a bond between two like atoms of a non-metal or metalloid to those atoms.", "The values leave out spin–orbit coupling.", "The remaining notes are on the crystal's structure and ground state.", "Few compounds of Pa have been made, so a missing competing phase is likelier than usual.", "Where empty 5f levels set the gap, that in r²SCAN+rVV10 can be far narrower than a hybrid functional's, and we haven't tested it against measurement.", "With spin–orbit coupling a gap in r²SCAN+rVV10 is usually too narrow, so it needn't be nearer the real one than the gap without."], "caution": "The crystal's structure or ground state is in some doubt; see the notes after the results.", "values": {"mean_charges_e": {"Rb": 0.91, "Hg": 0.07, "Pa": 2.65, "Cl": -0.6}, "mean_basin_volumes_Å3": {"Rb": 30.5, "Hg": 42.6, "Pa": 17.6, "Cl": 34.3}}, "structure": {"cell": {"a": 8.226, "c": 11.105}, "sites": [["Rb", "2c", "1/3", "2/3", 0.25], ["Hg", "2b", 0, 0, 0], ["Pa", "2d", "2/3", "1/3", 0.25], ["Cl", "12i", 0.0746, 0.4143, 0.6193]], "relaxed_in": "r²SCAN+rVV10", "starting_structure": "a calculated one from the Alexandria database"}, "ground_state": {"method": "r²SCAN+rVV10", "program": "our DFT code", "energy_above_hull_meV_per_atom": 105, "magnetic_order": "none"}, "notes_on_the_results": {"notes": ["The basins leave out 9% of the cell, where the density is under 0.001 electrons per bohr³.", "The remaining notes are on the crystal's structure and ground state.", "The crystal's relaxation moved far from the starting structure.", "The crystal's strongest bonds, judged by their lengths, formed layers before its relaxation, and now form a three-dimensional network."]}, "run_times": {"this_property": ["Our DFT code, r²SCAN+rVV10 single point with Bader charges (18 atoms, 81 k-points): 10 s on 16 vCPUs (AMD EPYC)."]}}